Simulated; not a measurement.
{"film": "amorphous In–Ga–Zn oxide (In:Ga:Zn = 2:3:1)", "defect": "a doubly ionised oxygen vacancy", "series": "Oxygen vacancies in whole cells of amorphous In–Ga–Zn oxides, from film to film", "method": "Plane-wave PAW DFT in our DFT code, at the one k-point (¼, ¼, ¼) and at the film's own fixed lattice. r²SCAN found the structures, with the middle of a smooth cutoff at 330 eV in the searches and then at 540 eV. HSE06, DD-PBE0 and HISS are single points at those structures, at 510 eV. DD-PBE0 has 1/ε∞ = 0.282 of exact exchange, by the film's calculated ε∞, and HISS is a double range-separated hybrid. An even number of electrons was relaxed without spin, and then tested for a lower magnetic state in r²SCAN, but not in the hybrids. \"HSE06, relaxed\" has each structure converged again in HSE06. The search alone was at the k-point (½, ½, ½). A site is named by the metals about its O in the perfect film. A vacancy's site is the O's place that is left over when all O are matched to those by the least movement. The vacancy was relaxed at every O, and again with each near O halfway into it. Further starts came from a learned potential, which relaxed nine hard shakes at every O, and annealed the 16 lowest sites for 16 ps at up to 900 K. The neutral vacancy was relaxed at every O and about the lowest ionised forms, with metals drawn together, but had no anneal of its own, which may raise the level. A neutral form counts only if it keeps its electrons, though one that gives them to the conduction band may lie lower. A minimum or a hop wasn't kept if its atoms that move over 0.5 Å (16 or more, for a neutral form) form a chain across the cell, and so join their own images. A glass can relax for good when it's disturbed. So at low or limiting minima the defect was undone and the film relaxed, and any gain of over 0.05 eV was added back there, and at each minimum that is nearer to that film than to the first. That test can miss a gain, so a low site may still owe some of its depth to one. It can also find a gain that a form hadn't taken, which puts that form too high. A vacancy's O was put back in its own place and in other holes, 24 of them for the lowest sites. A minimum's chain across the cell was counted from the first film. But once the search had ended, up to two refused minima of charge +2 were tested further, if they lay over 0.05 eV under the lowest and had no chain as counted from a film that had relaxed for good. Each was kept if it stayed that low after more tests for a gain, and also after allowing for its change against plain vacancies in a cell four times as large. A gain that those tests found was also added back at any kept minimum that is nearer to its film than to every earlier one. The table's energies are r²SCAN single points at 540 eV on the search's structures. An O's lowest minimum may also be one that the search for hops came upon, and the low sites were searched hardest. The cell's lowest were relaxed again at 540 eV. A linear fit of ours, of the hybrids' energies to interatomic distances, then picked any further minima of charge +2 that a hybrid might put under the lowest, and up to three of those were converged too. One was passed over if it lay in another relaxed film, or if its own or a neighbour's undoing showed a gain in r²SCAN, or by that fit one of over half its depth in a hybrid. No value is the fit's. A formation energy has the Fermi level at the same method's conduction edge, with the atoms at rest, counts O from ½O₂ and H from ½H₂, and has Kumagai and Oba's correction for a charge's images, as the mean over the cell's converged structures at that charge. The level is the Fermi level at which the lowest forms that were found at the two charges tie, wherever they lie in the cell. It's counted from that edge, so one in the gap is negative. Lengths, charges and harmonic wavenumbers are r²SCAN's. In, Ga and Zn count as bonded to O within 2.65, 2.35 and 2.5 Å, and to H within 2.45, 2.2 and 2.25. A bond to O is broken or made if it passes that by 0.15 Å on both sides.", "film's_making": "The film is modelled by 8 cubic, periodic and stoichiometric cells of 174 atoms, with no surface and no hydrogen of their own. A learned potential cooled each from a melt, at 10 K/ps from 1,900 to 700 K, at no pressure. r²SCAN relaxed the cells to zero pressure, though a cube keeps a shear stress of about 1 GPa, and aged them: it put a vacancy (neutral, and +2) or a proton at each O, or a hydride beside each metal atom, relaxed, undid that and relaxed again, and kept any form that was over 0.04 eV lower with no O–O or metal–metal bond. A wider search can still find lower ones. A sputtered or ALD film isn't made so, and its structure may differ.", "known_errors": "In six cells of different compositions, r²SCAN's search for the ionised vacancy went on with more starts at every O, about 65% more hops and a longer anneal at 1,000 K, which lowered the lowest site in two, by 0.05 and 0.15 eV (2 and 10% of the long-range barrier). None of those cells was of lowered density. A minimum that is nearer to several relaxed films than to the first takes the greatest of their gains, which may be too much. At the search's own sites every method takes r²SCAN's gain, which the lowest has in about a third of the cells. Some of a site's depth in a hybrid may be a gain of the film's that r²SCAN lacks. The remaining tests were of defects at single sites in such films. Forms in five compositions were relaxed again in cells eight times as large, in r²SCAN at the lower cutoff and with no new search. Some bare vacancies then gave their electrons to the band, and fell by 0.4 to 1.5 eV (30% of r²SCAN's gap or more), so the small cell can hold forms that a film wouldn't. They were all three neutral ones whose filled level lay within 0.3 eV of the conduction edge, three of 13 from there to 0.7, and seven of nine at +1 within 0.6, but none of 13 deeper forms. With electrons kept at the defect, 39 levels moved by 0.05 eV (root mean square; 4% of that gap), and 81 formation energies by 0.06, but 20 others, in which more than five atoms move over 0.5 Å, by 0.18 (15%). At the same structures, 16 r²SCAN levels differed in VASP by 0.04 eV, and 40 formation energies by 0.07 (root mean squares; 3 and 5% of the gap). From each method's conduction edge, 29 levels lay on average 0.57 eV higher in r²SCAN than in the RPA with G₀W₀'s edge, and 0.40 higher in HSE06 (19 and 14% of G₀W₀'s gap). DD-PBE0's and HISS's differed from the RPA's by 2 and 5% of it (root mean squares), though their gaps are 17% wider.", "lab_check": "We found no measured thermodynamic level or formation energy of this defect in an amorphous film, so those and their trends with composition are unchecked. In crystalline ZnO, each method makes the vacancy deep, with no stable +1 charge, as is observed. Its filled level's depth there was 32% (1.0 eV) less than its absorption peak's energy in HSE06, which misses our bar of 0.8 eV, and 9 to 11% less in DD-PBE0 and HISS. With no bar set, 53 neutral vacancies' filled levels in amorphous InGaZnO₄ were compared with the mean optical depths of states in two sorts of transistor, which were put down to vacancies only by comparison with DFT. On average HSE06's were 17 and 31% too shallow, DD-PBE0's 36 and 13% too deep, and HISS's within 15%. HSE06's gap of amorphous InGaZnO₄ is 21% under measured ones, and DD-PBE0's and HISS's are 8 to 9% over.", "cell": {"name": "cell 5", "atoms": "In24 Ga36 Zn12 O102", "side_Å": 12.95, "film's_density_g/cm³": 5.81, "defects_per_cm³": "5e+20"}, "table_in_r²SCAN": {"columns": "the O that was taken out and its metals; after a plain relaxation, the O whose place is vacant, the furthest move of an atom in Å and the energy; and the energy of the lowest minimum that was found with the first O's place vacant. Energies are in eV, over the table's lowest.", "rows": ["72 InGa2 72 0.6 1.80 0.82", "73 Ga3 73 1.0 0.91 0.91", "74 InGa2 74 0.8 2.15 2.13", "75 InGaZn 75 1.2 2.46 2.46", "77 InGa2 77 1.2 0.70 0.69", "78 InGa2Zn 78 1.1 2.22 2.21", "79 In3Ga 79 1.2 1.47 1.47", "80 In2Ga 80 0.8 3.56 2.67", "81 In3 81 0.5 1.72 1.70", "82 InGa2 82 0.8 2.38 1.50", "83 InGa2Zn 83 0.6 1.95 1.56", "84 Ga3 84 1.2 0.63 0.20", "85 In4 85 0.5 3.13 3.13", "86 InGa2 86 0.4 1.89 1.69", "87 In2GaZn 131 1.6 0.21 0.99", "88 InGaZn 88 0.6 0.43 0.43", "89 Ga3 89 0.6 1.17 0.75", "90 Ga2Zn2 89 2.1 0.75 1.60", "91 In2Ga 91 0.5 2.77 2.55", "92 In2GaZn 92 1.5 1.68 1.50", "93 In2Ga 93 0.6 2.16 1.82", "94 Ga3 83 1.8 2.39 2.49", "95 InGa2Zn 95 0.5 0.96 0.82", "96 InGaZn2 96 1.1 1.42 1.42", "97 In2GaZn 120 2.1 0.66 1.63", "98 In3 98 0.4 2.07 1.74", "99 InGa2 155 1.7 2.17 2.00", "100 In2Ga2 144 1.6 1.08 none", "101 In2Ga2 131 2.5 0.29 1.05", "102 InGa2 102 1.1 1.06 0.67", "103 Ga2 89 2.4 1.17 1.89", "104 In2Ga2 104 0.6 2.86 2.86", "105 In2GaZn 105 0.4 2.45 2.45", "106 In3Ga 106 0.7 3.23 3.23", "107 Ga2Zn 107 1.8 1.41 1.41", "108 Ga2Zn 108 1.2 3.52 3.52", "110 In2Zn 120 2.6 0.87 1.99", "111 Ga3Zn 111 1.1 2.59 2.59", "112 InGaZn 131 3.2 0.24 none", "114 InGa2 114 1.4 1.56 1.56", "115 InGa2 115 0.9 1.75 1.75", "116 InGa2 116 1.1 0.88 0.88", "117 InGa3 117 0.5 3.73 3.73", "118 InGa2Zn 118 1.0 1.77 1.59", "119 InGa2 119 0.8 2.98 2.97", "120 InGaZn 120 0.7 0.87 0.52", "121 GaZn2 121 1.0 2.74 2.47", "123 In2GaZn 84 2.0 0.63 2.69", "124 In2Zn2 124 0.6 1.04 1.04", "125 In2Zn 92 1.6 1.68 none", "126 In3Zn 126 0.8 2.42 2.42", "127 Ga2 127 1.1 1.09 1.01", "128 Ga2Zn 128 1.2 1.63 1.63", "129 Ga2Zn 72 2.3 0.96 2.29", "130 In3Ga 130 0.7 1.23 0.75", "131 InGa2Zn 131 1.1 0.21 0.00", "132 Ga2Zn 132 1.3 2.72 2.72", "133 In2GaZn 133 1.1 0.18 0.15", "134 InGa2 134 0.5 3.39 3.32", "135 Ga3 157 3.0 1.34 1.63", "136 Ga3 136 0.7 2.58 2.58", "137 GaZn3 137 0.8 3.14 3.14", "138 InGaZn 138 1.2 1.45 1.45", "139 In2Ga 139 1.2 1.91 0.87", "140 In2Ga 140 1.0 2.62 2.24", "141 In3Zn 141 1.2 1.06 1.06", "142 InGa2 142 0.4 2.58 2.46", "143 InGa3 143 1.0 1.52 1.52", "145 In2Ga 145 1.3 1.11 1.11", "146 InGa2 146 0.5 2.07 1.56", "147 In3Ga 147 0.7 2.31 2.31", "148 In3Ga 155 2.3 0.99 2.05", "149 Ga3 149 1.3 2.26 1.56", "150 InGaZn 150 0.6 0.75 0.75", "151 InGa2Zn 151 0.6 2.18 2.05", "152 InGaZn2 152 0.5 3.22 3.22", "153 InGa2 153 0.7 2.47 2.44", "154 Ga2Zn 154 1.5 0.83 0.53", "155 In4 155 0.7 0.99 0.99", "156 Ga2Zn 156 1.0 2.06 0.96", "157 In2Ga2 157 0.8 1.34 1.26", "158 InGa2 158 1.0 1.37 1.37", "159 Ga3 171 2.4 1.37 2.88", "160 InGaZn2 160 0.9 2.27 0.94", "161 Ga3 161 0.9 2.49 1.88", "162 In2Ga 162 0.6 2.59 2.10", "163 In2Ga 163 0.7 2.65 2.65", "164 InGaZn2 124 2.5 1.04 1.93", "165 In4 165 1.2 1.94 1.82", "166 In3Ga 166 1.1 1.45 1.45", "167 In3Zn 167 1.3 2.01 2.01", "168 In3 131 2.5 0.29 1.58", "169 InGaZn 169 0.5 3.42 2.91", "170 In2Ga 170 1.2 2.23 2.19", "171 In2Ga2 171 0.7 1.38 1.30", "172 InGa2Zn 167 2.6 2.01 none", "173 In2Ga 120 2.3 0.87 none"], "after_a_plain_relaxation": {"mean_eV": 1.79, "standard_deviation_eV": 0.89, "mean_by_metals_eV": {"In2GaZn": "0.97 at 6 sites", "In3": "1.36 at 3 sites", "InGaZn": "1.37 at 7 sites", "In2Ga2": "1.39 at 5 sites", "InGa2Zn": "1.61 at 7 sites", "Ga3": "1.68 at 9 sites", "In3Ga": "1.78 at 6 sites", "In3Zn": "1.83 at 3 sites", "Ga2Zn": "1.88 at 7 sites", "InGaZn2": "1.99 at 4 sites", "In4": "2.02 at 3 sites", "InGa2": "2.09 at 19 sites", "In2Ga": "2.25 at 10 sites"}}}, "O_whose_plain_relaxation_failed_or_spanned_the_cell": {"Ga2Zn": 1, "InGa2Zn": 1}, "cell's_gap_eV": {"r²SCAN": 1.56, "HSE06": 2.67, "DD-PBE0": 3.69, "HISS": 3.62, "HSE06, relaxed": 2.74}, "lowest_at_charge_+2": [{"site": "O 131 (InGa2Zn)", "its_metals_in_the_perfect_film_(and_how_many_O_each_has)": "Ga at 1.88 Å (5 O), Zn at 2.10 Å (5 O), In at 2.11 Å (6 O), Ga at 2.13 Å (5 O)", "film's_change": {"furthest_move": "O by 1.88 Å", "move_over_0.5_Å": "5 O", "bonds_broken": "5 In–O, 1 Ga–O and 1 Zn–O", "bonds_made": "3 In–O, 1 Ga–O and 1 Zn–O"}, "formation_energy_eV": {"r²SCAN": 1.96, "HSE06": 2.09, "DD-PBE0": 2.95, "HISS": 2.97}, "notes": ["Converging it again in HSE06 moved an atom by 0.9 Å, to the same structure as another site, so it has no value of its own in relaxed HSE06."]}, {"site": "O 131 (InGa2Zn)", "its_metals_in_the_perfect_film_(and_how_many_O_each_has)": "Ga at 1.88 Å (5 O), Zn at 2.10 Å (5 O), In at 2.11 Å (6 O), Ga at 2.13 Å (5 O)", "film's_change": {"furthest_move": "O by 1.99 Å", "move_over_0.5_Å": "4 O and 2 Zn", "bonds_broken": "4 In–O, 1 Ga–O and 4 Zn–O", "bonds_made": "3 In–O, 1 Ga–O and 2 Zn–O"}, "formation_energy_eV": {"r²SCAN": 2.02}, "notes": ["Here or in a minimum beside it the film itself has relaxed for good, for which 0.22 eV, from the search, was added to every method's energy."]}], "lowest_at_charge_0,_from_222_starts": [{"site": "O 93 (In2Ga)", "trapped_electrons": {"of_the_highest_filled_level": "In with 4 O has 21% (and gains 0.60 e), In with 5 O has 17% (and gains 0.54 e)", "closest_of_those_metals": "In–In at 2.83 Å, against 3.53 in the perfect film"}, "film's_change": {"furthest_move": "Ga by 0.55 Å", "move_over_0.5_Å": "1 Ga", "bonds_broken": "1 Zn–O"}, "atoms_within_3.5_Å_xyz": "In -0.57 1.03 1.14; In 1.51 0.62 -0.74; Ga -1.41 -1.45 -1.36; O -1.87 0.20 -1.91; O -0.61 -0.58 2.55; O 2.49 -1.31 -0.19; O -1.77 -2.19 0.34; O -2.65 0.59 0.85; O 0.14 -2.25 -1.78; O 0.42 2.49 -1.73; O 1.19 0.00 -2.94; Ga -0.97 -2.29 2.03", "formation_energy_eV": {"r²SCAN": 2.93, "HSE06": 2.71, "DD-PBE0": 2.78, "HISS": 3.15, "HSE06, relaxed": 2.71}}, {"site": "O 84 (Ga3)", "trapped_electrons": {"of_the_highest_filled_level": "Ga with 3 O has 20% (and gains 0.70 e), Ga with 3 O has 15% (and gains 0.52 e)", "closest_of_those_metals": "Ga–Ga at 2.39 Å, against 3.15 in the perfect film"}, "film's_change": {"furthest_move": "O by 0.52 Å", "move_over_0.5_Å": "1 O and 1 Ga"}, "atoms_within_3.5_Å_xyz": "Ga 0.81 0.99 0.54; Ga -1.04 0.79 -0.97; O -0.14 -2.16 -0.33; Ga -0.09 -1.78 1.46; O 0.73 -0.23 2.22; O -2.45 -0.42 -0.93; O 2.60 0.56 0.42; O -1.80 2.38 -0.22; O -0.79 0.70 -2.82; O 0.72 2.61 1.51; O -1.85 -1.91 1.90; In -1.77 -2.19 -1.85; Zn 3.30 -0.98 -0.58; O -2.47 1.13 2.21", "formation_energy_eV": {"r²SCAN": 2.99, "HSE06": 2.83, "DD-PBE0": 2.89, "HISS": 3.17, "HSE06, relaxed": 2.83}}], "level_(+2/0)_from_the_conduction_edge_eV": {"r²SCAN": 0.49, "HSE06": 0.31, "DD-PBE0": -0.08, "HISS": 0.09}, "methods_agree_on_its_sign": false, "notes": ["The defect was undone at 63 minima of charge +2, and gains of up to 0.41 eV were added back at 93 of all 571.", "At 540 eV, 1 of the search's low minima became the same structure as another, which is counted once."], "run_times": ["rough r²SCAN relaxations of a search, in our DFT code, 97 runs (173 to 174 atoms): 52 to 1,247 s each on 4 vCPUs (AMD EPYC, Intel Xeon).", "relaxations with a learned potential, and not DFT, 2 runs (173 atoms): 85 to 112 s each on one shared H100.", "anneals by molecular dynamics, and relaxations with a learned potential, and not DFT, 2 runs (173 atoms): 371 to 464 s each on one shared H100.", "r²SCAN single points at the search's sites, with the search for lower states, in our DFT code, 7 runs (173 atoms): 24 to 107 s each on one H100.", "rough r²SCAN relaxations of a search, in our DFT code, 28 runs (173 atoms): 402 to 892 s each on 8 vCPUs (AMD EPYC 9755, Intel Xeon).", "r²SCAN relaxation and single point, in our DFT code, 10 runs (173 to 174 atoms): 171 to 610 s each on 8 vCPUs (AMD EPYC, AMD EPYC 9755, Intel Xeon).", "single points in HSE06, DD-PBE0, HISS, with the search for lower states, in our DFT code, 12 runs (173 atoms): 38 to 54 s each on one H100.", "HSE06 relaxation and single point, in our DFT code, 9 runs (173 atoms): 22 to 35 s each on one H100.", "single points in HSE06, DD-PBE0, HISS, with the search for lower states, in our DFT code (174 atoms): 2,368 s on 16 vCPUs (Intel Xeon).", "HSE06 relaxation and single point, in our DFT code (174 atoms): 868 s on 16 vCPUs (Intel Xeon).", "single points in r²SCAN, HSE06, DD-PBE0, HISS, with the search for lower states, in our DFT code (174 atoms): 2,927 s on 32 vCPUs (AMD EPYC).", "single points in HSE06, with the search for lower states, in our DFT code (174 atoms): 46 s on one H100.", "the whole cell's rough r²SCAN force constants, by finite differences, in our DFT code, 10 runs (173 atoms): 123 to 153 s each on one H100.", "r²SCAN saddle search and single point, in our DFT code, 3 runs (173 atoms): 368 to 441 s each on 8 vCPUs (AMD EPYC 9755, Intel Xeon).", "HSE06 saddle search and single point, in our DFT code, 3 runs (173 atoms): 28 to 33 s each on one H100.", "the molecule O₂ in each method, in our DFT code (2 atoms): 42 s on one H200."]}